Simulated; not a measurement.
{"material": "amorphous Hf₈₄Si₁₆ oxynitride with 33% N", "family": "amorphous high-κ oxides", "design": {"base": "Hf", "second": "Si", "second_percent": 16, "third": null, "third_percent": 0, "fourth": null, "fourth_percent": 0, "nitrogen": 33}, "nominal_atomic_percent": {"Hf": 30.92, "N": 20.85, "O": 42.34, "Si": 5.89}, "method": "The learned potential PET-MAD-S 1.6 cooled 6 melts of about 100 atoms (starting temperature 4100 to 4500 K) at 91 to 99 K/ps, with its pressure corrected to DFT's, to 45% of their starting temperature, and then to 300 K in a few ps. r²SCAN+rVV10 then relaxed each glass's atoms and volume at 0 K. Springs kept the hot anions from pairing. So fast a quench leaves more disorder than a real glass has, and the composition may really crystallise or unmix. VASP then calculated the cells in r²SCAN+rVV10 at one k-point, without spin. A cell counts as relaxed if no force is over 0.15 eV/Å. A learned potential proposes how the ions follow a strain or a field, and directions in which it slides are pinned. That can leave one cell's modulus a fifth too high. The moduli are Voigt's averages, an upper bound. Neighbours are counted within 1.32 times the cation's usual distance to its three nearest anions, and their means are over the cations. The mean bond length averages each kind of bond's median. The formation energy is from the elements' crystals and molecules, whose runs had their own cutoff and k-meshes, with no correction. The electrons' responses are plain r²SCAN's. The spectrum is of independent electrons on a finer mesh, with the empty bands raised by HSE06's shift. Tauc's line is fitted where α is 30,000 to 200,000 per cm, and no gap is given where it ends well below the cells' lowest transitions. The index is at 633 nm, from ε∞ in a finite field, with that spectrum's dispersion.", "check_against_measurements": {"summary": "Against measurements on dense films and bulk glasses of oxides and oxynitrides, this method's mean error, and its root-mean-square error in a change, were: density 1% low and 5% (45 cases); Young's modulus 18% low and 21% (29 cases); index 1% high and 3% (34 cases); dielectric constant κ 3% low and 37% (76 cases); Tauc gap 13% low and 23% (31 cases, and 1 with no value). Over amorphous materials of all sorts, they were 1% high and 2% for 50 bond lengths, and 1% high and 13% for 53 coordination numbers. No formation energy or thermal conductivity was compared.", "properties": {"density": {"bar": "met", "least_change_taken_as_resolved": "12%"}, "Young's modulus": {"bar": "missed, with an error in a change of 21% (23% among films), against a bar of 11% and 64% for predicting no change", "least_change_taken_as_resolved": "26%"}, "refractive index": {"bar": "missed, with an error in a change of 4.1% among films, against a bar of 3.5% and 19% for predicting no change", "least_change_taken_as_resolved": "7%"}, "dielectric constant κ": {"bar": "missed, with an error in a change of 37% (45% among films), against a bar of 15% and 90% for predicting no change", "least_change_taken_as_resolved": "57%"}, "Tauc gap": {"bar": "missed, with an error in a change of 23%, against a bar of 9% and 39% for predicting no change", "least_change_taken_as_resolved": "26%"}, "mean bond length": {"bar": "missed, with an error in a change of 2.7% among films, against a bar of 2% and 22% for predicting no change", "least_change_taken_as_resolved": "4%"}, "mean coordination number": {"bar": "missed, with an error in a change of 13% (15% among films), against a bar of 10% and 69% for predicting no change", "least_change_taken_as_resolved": "17%"}}}, "density_g_per_cm3": {"mean": 8.843, "standard_error": 0.058, "cells": 6}, "youngs_modulus_gpa": {"mean": 152.096, "standard_error": 9.076, "cells": 5}, "refractive_index": {"mean": 2.249, "standard_error": 0.008, "cells": 4}, "static_dielectric_constant": {"mean": 19.042, "standard_error": 0.307, "cells": 4}, "tauc_gap_ev": {"mean": 3.817, "standard_error": 0.04, "cells": 4}, "mean_coordination": {"mean": 5.739, "standard_error": 0.055, "cells": 6}, "mean_bond_length_angstrom": {"mean": 2.078, "standard_error": 0.006, "cells": 6}, "formation_energy_ev_per_atom": {"mean": -2.896, "standard_error": 0.006, "cells": 6}, "reuss_lower_bound_on_youngs_modulus_gpa": 136.675, "neighbours": {"Hf": {"N": {"number": 2.113, "median_distance_angstrom": 2.141}, "O": {"number": 3.962, "median_distance_angstrom": 2.122}}, "N": {"Hf": {"number": 3.119, "median_distance_angstrom": 2.141}, "Si": {"number": 0.563, "median_distance_angstrom": 1.711}}, "O": {"Hf": {"number": 2.89, "median_distance_angstrom": 2.122}, "Si": {"number": 0.286, "median_distance_angstrom": 1.652}}, "Si": {"N": {"number": 1.972, "median_distance_angstrom": 1.711}, "O": {"number": 2.028, "median_distance_angstrom": 1.652}}}, "spectrum": {"note": "Near and below the gap it includes the defect states that so fast a quench leaves.", "photon_energy_ev": [2.8, 3.3, 3.8, 4.3, 4.8, 5.3, 5.8, 6.3, 6.8], "epsilon_2": [0.0, 0.0, 0.014, 0.4, 1.204, 2.381, 3.36, 4.075, 4.637]}, "notes_on_the_results": {"remarks": ["Cell 6 gave no elastic constants. They came out unstable, which this method's noise can cause.", "HSE06's highest filled and lowest empty levels at Γ, which may be a defect's, lie 3.85, 3.99, 3.80, 3.79 eV apart in the cells. It puts the six levels on each side of the gap 0.85 eV further apart, on average, than r²SCAN does.", "Tauc's line is fitted to the cells' mean r²SCAN spectrum of independent electrons, raised by that much, where α is 30,000 to 200,000 cm⁻¹. α first reaches 10,000 cm⁻¹ at 4.05 eV and 100,000 cm⁻¹ at 4.80 eV.", "The cells' own indices are 2.243, 2.267, 2.231, 2.256, and those cells' mean density is 8.837 g/cm³."]}, "run_times": ["melt and quench on the learned potential PET-MAD-S 1.6 (with VASP's single points, to correct its pressure), 6 runs (98 to 103 atoms): 6,963 to 7,642 s each on 4 vCPUs (AMD EPYC).", "r²SCAN+rVV10 relaxation in VASP, 6 runs (98 to 103 atoms): 428 to 1,447 s each on 16 vCPUs (AMD EPYC).", "r²SCAN response to a field in VASP, 4 runs (98 to 103 atoms): 1,510 to 2,138 s each on 16 vCPUs (AMD EPYC).", "r²SCAN+rVV10 force constants in VASP, 4 runs (98 to 103 atoms): 530 to 796 s each on 16 vCPUs (AMD EPYC).", "r²SCAN+rVV10 elastic constants in VASP, 5 runs (98 to 103 atoms): 867 to 1,085 s each on 16 vCPUs (AMD EPYC).", "HSE06 levels in VASP, 4 runs (98 to 103 atoms): 226 to 596 s each on 16 vCPUs (AMD EPYC).", "r²SCAN optical spectrum in VASP, 4 runs (98 to 103 atoms): 541 to 882 s each on 16 vCPUs (AMD EPYC).", "r²SCAN+rVV10 elastic constants in VASP, with no result: 1,143 s on 16 vCPUs (AMD EPYC)."]}